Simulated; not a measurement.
{"formula": "Na3CmCl6", "space_group": "R3", "property": "band gap", "method": {"name": "HSE06, without phonons or spin–orbit coupling, but for the values that name the coupling", "program": "dft", "known_error": "We have no test on such magnets, and in our tests on four magnetic dioxides of actinides HSE06 missed the measured gap by 0.3 eV on average."}, "notes": ["The least direct gap is taken within one spin.", "That is with the moments along c, and is only an estimate, since a magnet's band edges may be other states in the two methods.", "Coordinates of k are in the reciprocal axes of the conventional cell.", "The remaining notes are on the crystal's structure and ground state.", "Nearly all the compounds of Cm from which the hull is built are copies of like elements' compounds, so a missing competing phase is likelier than usual.", "r²SCAN+rVV10 can choose the wrong magnetic order, or give one to a crystal that really has none."], "caution": "The crystal's structure or ground state is in some doubt; see the notes after the results.", "structure": {"cell": {"a": 6.941, "c": 18.695}, "sites": [["Na", "3a", 0, 0, 0], ["Na", "3a", 0, 0, 0.1994], ["Na", "3a", 0, 0, 0.4956], ["Cm", "3a", 0, 0, 0.6939], ["Cl", "9b", 0.0306, 0.351, 0.7659], ["Cl", "9b", 0.0316, 0.6663, 0.267]], "relaxed_in": "r²SCAN+rVV10", "starting_structure": "a guess, made by putting other elements into another crystal's structure, with its cell estimated from like compounds, by learned potentials and a fit to DFT's volumes"}, "values": {"band_gap_eV": 6.23, "gap_type": "between opposite spins", "valence_top_at": "Γ", "conduction_bottom_at": "zone-boundary point k = (0.5, 0, 0.5)", "least_direct_gap_eV": 6.47, "least_direct_gap_at": "Γ", "band_gap_with_spin_orbit_eV": 5.75}, "ground_state": {"method": "r²SCAN+rVV10", "program": "dft", "energy_above_hull_meV_per_atom": 31, "band_gap_eV": 4.1, "band_gap_with_spin_orbit_eV": 3.62, "magnetic_order": "ferromagnetic", "kind_of_order_is_decided_in_this_method": false}, "notes_on_the_results": {"notes": ["The valence top is in the majority spin, and the conduction bottom in the other.", "The gap with spin–orbit coupling is HSE06's, less the 0.48 eV that the coupling takes from the gap in r²SCAN+rVV10 on this structure.", "The remaining notes are on the crystal's structure and ground state.", "The magnetic order is undecided, since the lowest states are too close to rank with confidence.", "The gap depends on the order: in r²SCAN+rVV10 and on the same k-points, another state, with opposed spins and no net moment, has a gap that is 0.08 eV wider."]}, "run_times": {"this_property": ["HSE06 single point with band energies (10 atoms, 25 k-points, bands at 5 k-points, spin-polarised): 3.0 min on 16 vCPUs (Intel Xeon)."]}}